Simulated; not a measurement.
{"formula": "RuC3O3Br2", "space_group": "C2/m", "property": "band gap under pressure", "method": {"name": "r²SCAN+rVV10, from cells of slightly less and more volume with the shape and atoms relaxed, at 0 K", "program": "dft", "known_error": "In our tests of r²SCAN on nine mostly stiff crystals without moments, the gap's dE/d ln V was on average 1.0 eV from the measured one and its dE/dP 7 meV per GPa, though a soft crystal's error per GPa can be many times that."}, "notes": ["Its molecules, chains or layers are only weakly bound to one another, so the modulus, and any slope per GPa, is rough.", "The remaining notes are on the crystal's structure and ground state.", "In a crystal of molecules, the gap in r²SCAN+rVV10 was typically 35 to 45% narrower than by G₀W₀ in our tests."], "caution": "Some of these results are doubtful; see the notes after them.", "structure": {"cell": {"a": 10.514, "b": 7.354, "c": 9.212, "beta": 107.31}, "sites": [["Ru", "4i", 0.0645, 0, 0.2154], ["C", "4i", 0.2438, 0, 0.209], ["C", "8j", 0.0963, 0.1873, 0.3606], ["O", "4i", 0.353, 0, 0.2139], ["O", "8j", 0.112, 0.3045, 0.4445], ["Br", "4g", 0, 0.2401, 0], ["Br", "4i", 0.1758, 0, 0.7708]], "relaxed_in": "r²SCAN+rVV10", "starting_structure": "a calculated one from the Materials Project"}, "values": {"gap_slope_with_pressure_meV_per_GPa": -34.6, "gap_slope_with_log_volume_eV": 0.45, "least_direct_gap_slope_with_log_volume_eV": 0.53, "hydrostatic_bulk_modulus_GPa": 13.0}, "ground_state": {"method": "r²SCAN+rVV10", "program": "dft", "energy_above_hull_meV_per_atom": 48, "band_gap_eV": 2.57, "magnetic_order": "none"}, "notes_on_the_results": {"notes": ["With 2% less and more volume (steps of 0.02 in ln V), and the shape and atoms relaxed, the pressure changes by +0.28 and −0.23 GPa, which is a bulk modulus of 13.0 GPa. Each 1% of volume changes a by 0.38%, b by 0.31% and c by 0.30%, and the angles too.", "The r²SCAN+rVV10 gap changes by −9 meV when squeezed and by +9 meV when stretched, so dE/d ln V is 0.45 eV and dE/dP is −34.6 meV per GPa.", "The least direct gap changes by −10 meV when squeezed and by +11 meV when stretched, so its dE/d ln V is 0.53 eV and its dE/dP is −40.9 meV per GPa.", "A slope of under 1 eV in the volume is within the method's error, so even its sign is unsure."]}, "run_times": {"this_property": ["r²SCAN+rVV10 relaxation in a fixed cell, 9 runs (18 atoms, 128 k-points): from 15 s (1 step) to 56 s (5 steps) on 16 vCPUs (Intel Xeon), summing to 4.5 min.", "r²SCAN+rVV10 single point with band energies, 3 runs (18 atoms, 30 k-points, bands at 53 k-points): 7 to 12 s each on 16 vCPUs, summing to 30 s.", "Together these used 79 vCPU-minutes."]}}